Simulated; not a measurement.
{"formula": "Na2HgOBr2", "space_group": "Cmcm", "property": "Bader charges", "method": {"name": "r²SCAN+rVV10, with Bader's analysis of the density", "program": "our DFT code", "known_error": "In our tests on over 100 crystals, our DFT code's and VASP's mean charges of an element differed by 0.01 e in the median, and by about 0.3 e at most, in perchlorates, where our DFT code's match a calculation with all the electrons."}, "notes": ["A Bader charge is not an oxidation state: in a salt it's usually smaller, and in an alloy it also counts how the atoms share the space.", "Our own script averages the atoms' charges, and gives any maximum of the density on a bond between two like atoms of a non-metal or metalloid to those atoms.", "The values leave out spin–orbit coupling.", "The remaining notes are on the crystal's structure and ground state.", "The gap in r²SCAN+rVV10 is typically 20 to 30% too narrow, by our tests.", "With spin–orbit coupling a gap in r²SCAN+rVV10 is usually too narrow, so it needn't be nearer the real one than the gap without."], "structure": {"cell": {"a": 13.697, "b": 7.239, "c": 6.237}, "sites": [["Na", "8g", 0.1475, 0.326, 0.25], ["Hg", "4a", 0, 0, 0], ["O", "4c", 0, 0.1771, 0.25], ["Br", "8g", 0.1523, 0.7176, 0.25]], "relaxed_in": "r²SCAN+rVV10", "starting_structure": "a calculated one from the Alexandria database"}, "values": {"mean_charges_e": {"Na": 0.88, "Hg": 0.89, "O": -1.03, "Br": -0.81}, "mean_basin_volumes_Å3": {"Na": 10.1, "Hg": 23.7, "O": 17.1, "Br": 45.7}}, "ground_state": {"method": "r²SCAN+rVV10", "program": "our DFT code", "energy_above_hull_meV_per_atom": 60, "magnetic_order": "none"}, "run_times": {"this_property": ["Our DFT code, r²SCAN+rVV10 single point with Bader charges (12 atoms, 120 k-points): 30 s on 4 vCPUs (Intel Xeon)."]}}